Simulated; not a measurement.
{"formula": "BaYb2CuO5", "space_group": "Pnma", "property": "relaxed structure and ground state", "method": {"name": "r²SCANh", "program": "dft", "in_general": "The crystal is relaxed with density functional theory in a plane-wave PAW code, using r²SCANh, a hybrid of r²SCAN with a tenth of exact exchange, with spin. DFT starts from a learned potential's guess (PET-MAD or PET-OMat) where that lies near the starting structure, and from the starting structure too where the guess goes far. A few collinear magnetic orders are tried wherever a moment survives, and the relaxation keeps the starting symmetry unless such an order lowers it. All this is at 0 K, for perfectly ordered crystals, without zero-point energy, spin–orbit coupling, a Hubbard U or long-range dispersion forces. Here r²SCAN relaxes each crystal first and searches its magnetic orders. r²SCANh then relaxes it again on a coarser k-mesh, and its energy is corrected to the usual mesh by the change that r²SCAN shows between the two. That leaves an error of about 2 meV per atom in an insulator, and up to 20 in a metal. Where both functionals give a crystal no moments and a gap of over 0.15 eV, and r²SCAN shows that the coarser mesh displaces its structure, that is corrected in the same way."}, "notes": ["Yb's 4f electrons are in the valence. Functionals often place such levels poorly, and we haven't tested r²SCANh on them."], "caution": "Some of these results are doubtful; see the notes after them.", "values": {"volume_Å3_per_atom": 13.16, "density_g_per_cm3": 8.79, "formation_energy_eV_per_atom": -2.863, "band_gap_eV": 2.37, "magnetic_order": "ferrimagnetic", "net_spin_moment_μB_per_formula_unit": 1.0, "largest_atomic_spin_moment_μB": 0.98}, "structure": {"cell": {"a": 12.009, "b": 5.592, "c": 7.055}, "sites": [["Ba", "4c", 0.096, 0.25, 0.0698], ["Yb", "4c", 0.2124, 0.25, 0.6163], ["Yb", "4c", 0.4262, 0.25, 0.8969], ["Cu", "4c", 0.3396, 0.25, 0.2843], ["O", "4c", 0.399, 0.25, 0.5842], ["O", "8d", 0.068, 0.5053, 0.6627], ["O", "8d", 0.2281, 0.0032, 0.3583]], "relaxed_in": "r²SCANh", "starting_structure": "a measured one from the Crystallography Open Database", "before_relaxation": {"space_group": "Pnma", "cell": {"a": 12.065, "b": 5.615, "c": 7.057}, "sites": [["Ba", "4c", 0.0952, 0.25, 0.0708], ["Yb", "4c", 0.2116, 0.25, 0.6176], ["Yb", "4c", 0.4262, 0.25, 0.8972], ["Cu", "4c", 0.3406, 0.25, 0.2874], ["O", "4c", 0.3989, 0.25, 0.5847], ["O", "8d", 0.0671, 0.5065, 0.6649], ["O", "8d", 0.2279, 0.0025, 0.3594]]}}, "measured": ["Measured at an unlisted temperature: a = 12.065 Å, b = 5.615 Å and c = 7.057 Å (Salinas-Sanchez et al., Journal of Solid State Chemistry, 1992; COD 1006056). The relaxed volume is 0.9% smaller. In the measured cell, the relaxed fractional coordinates put every atom within 0.03 Å of its measured place."], "notes_on_the_results": {"notes": ["Relaxed BaYb₂CuO₅: space group Pnma, 36 atoms in the primitive cell, 13.16 Å³ per atom, 8.79 g/cm³", "Neighbours: Ba has 11 O at 2.60 to 3.22 Å. Yb1 has 7 O at 2.25 to 2.33 Å. Yb2 has 7 O at 2.23 to 2.35 Å and 1 Cu at 2.92 Å. Cu has 5 O (2 at 1.96, 2 at 1.99 and 1 at 2.23 Å) and 2 Yb at 2.80 and 2.92 Å [CuO₅ square pyramid]. O1 has 2 Yb at 2.23 and 2.25 Å, 1 Cu at 2.23 Å and 3 Ba (1 at 2.60 and 2 at 2.80 Å). O2 and O3 have 1 Cu at 1.96 to 1.99 Å, 3 Yb at 2.26 to 2.35 Å and 2 Ba at 2.93 to 3.22 Å. The shortest Yb–Yb distance is 3.24 Å, Ba–Cu 3.25 Å, Ba–Yb 3.49 Å and Ba–Ba 3.76 Å.", "Formation energy: −2.863 eV per atom, from bcc Ba (space group Im-3m), fcc Yb (space group Fm-3m), fcc Cu (space group Fm-3m) and O₂ molecules.", "Magnetism: ferrimagnetic, with a net moment of 1.00 μB per formula unit (μ₀M = 0.098 T). Spins are opposed in all of the Cu–Yb1 pairs at 2.80 Å and in all of the Cu–Yb2 pairs at 2.92 Å. The moments within atomic spheres, whose radii are about 0.4 of each atom's shortest bond and so grow with it, are Yb1 0.98, Yb2 0.96, Cu −0.68, O2 −0.07, O3 −0.07 μB. r²SCAN puts a state with other moments lower, but this is the lowest that r²SCANh reached. r²SCANh didn't give both parallel and opposed spins in states that can be compared, so no energy between orders is given.", "r²SCAN had relaxed the crystal to 13.24 Å³ per atom.", "Band gap (r²SCANh): 2.37 eV on the run's own k-mesh. The search for edges between its points didn't find this state of the orbitals again, so the gap may be smaller."], "on_the_method": {"caveats": ["The search for edges between its points didn't find this state of the orbitals again, so the gap may be smaller."]}}, "run_times": {"this_calculation": ["The learned potential PET-MAD, first guess at the structure, which DFT may not use (36 atoms): 11 s on 4 vCPUs (Intel Xeon).", "r²SCAN single point, 55 runs (spin-polarised): from 60 s (36 atoms, 24 k-points, light settings) to 52 min (36 atoms, 80 k-points) on 16 vCPUs, summing to 8.2 h.", "r²SCAN single point, 2 runs (36 atoms): 88 s (24 k-points, light settings) and 4.0 min (16 k-points, spin-polarised) on 4 vCPUs.", "r²SCAN single point, 7 runs (spin-polarised): from 8.6 min (72 atoms, 12 k-points, light settings) to 24 min (36 atoms, 180 k-points) on 32 vCPUs, summing to 1.8 h.", "r²SCAN relaxation, with its SCF unconverged (36 atoms, 105 k-points, spin-polarised): 5.6 min on 16 vCPUs (AMD EPYC).", "r²SCAN relaxation (36 atoms, 105 k-points, spin-polarised, 9 steps): 52 min on 32 vCPUs (Intel Xeon).", "r²SCAN single point, with its SCF unconverged, 9 runs (spin-polarised): from 4.3 min (72 atoms, 12 k-points, light settings) to 26 min (36 atoms, 180 k-points) on 16 vCPUs, summing to 1.7 h.", "r²SCAN single point, with its SCF unconverged (36 atoms, 16 k-points, spin-polarised): 10 min on 4 vCPUs (AMD EPYC).", "r²SCANh single point, 4 runs (36 atoms, 16 k-points, spin-polarised): 15 to 32 min each on 32 vCPUs (Intel Xeon), summing to 93 min.", "r²SCANh single point (36 atoms, 18 k-points, spin-polarised): 25 min on 16 vCPUs (AMD EPYC).", "PBEsol+U single point, 3 runs (36 atoms, 8 k-points, spin-polarised): 2.9 to 4.2 min each on 4 vCPUs (Intel Xeon), summing to 11 min.", "PBEsol+U single point (36 atoms, 8 k-points, spin-polarised): 6.6 min on 16 vCPUs (Intel Xeon).", "PBEsol+U search for the lowest filling of the orbitals, 2 runs (36 atoms, 8 k-points, spin-polarised, light settings): 2.2 to 6.5 min each on 4 vCPUs (Intel Xeon).", "r²SCANh single point, with its SCF unconverged (36 atoms, 16 k-points, spin-polarised): 4.8 min on 32 vCPUs (AMD EPYC).", "r²SCANh relaxation, 2 runs (36 atoms, 16 k-points, spin-polarised): 1.7 h (7 steps) and 2.8 h (9 steps) on 32 vCPUs (Intel Xeon).", "r²SCAN single point with band energies, 4 runs (36 atoms, 80 k-points, spin-polarised): from 3.6 min (bands at 14 k-points) to 10 min (bands at 23 k-points) on 16 vCPUs, summing to 23 min.", "r²SCANh single point with band energies (36 atoms, 18 k-points, bands at 3 k-points, spin-polarised): 13 min on 32 vCPUs (AMD EPYC).", "Together these used 464 vCPU-hours."]}}